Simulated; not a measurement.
{"series": "Core levels of the products of the adsorption of XeF2 on H-ended (100) faces", "what_changes": "the semiconductor", "about": "These values are gathered from the members' own records, and the series may have further members that aren't given here. A pair of members is compared in the methods that have both. The methods disagree on it if two put it in opposite orders, each by more than any stated margin, and it's otherwise too close to tell if one is within that margin. Signs are counted likewise. A percentage is null where the mean size is within the margin. Agreement between methods doesn't show that they're right.", "quantities": [{"quantity": "F 1s binding energy from the clean face's vacuum level, in eV", "methods_and_checks": ["Plane-wave PAW DFT in VASP 6.6.1, as the difference of total energies with and without a core hole, corrected on a surface for the hole's periodic images. Each functional takes the same structure, which r²SCAN+rVV10 in our DFT code relaxed, mostly from a learned potential's proposal. Each element's binding energies are tied to one measured line, so the functionals' agreement on their size shows little, and it's their changes between members that test them. The runs have a frozen core, and on our test molecules r²SCAN's 2p shifts of Al, Si, P and S were on average 6 to 7% larger than all-electron PySCF's, by up to 0.6 eV, and some metals' were off by as large a share or more. A small shift whose initial- and final-state parts nearly cancel can be off by a larger one. A member with unlike atoms of an element gives the sort that its note names. Unless the quantity names an element, that atom can be of another element from one member to the next, as the one that binds comes first. Outside metals each face has its own zero, its vacuum level, so a change of binding energy between faces includes that of their potentials, and spectra wouldn't show it as it stands. Members can differ in their site and coverage, and their own records have the known errors."], "members": [{"member": "Si(100)-(2×1), with one H on each dimer atom", "note": "1s of F, bonded to Si of the surface; its sort is unchecked against measurements", "r²SCAN": 690.27, "HSE06": 690.16, "PBEsol": 690.2}, {"member": "Si₀.₅Ge₀.₅(100)-(2×1), with one H on each dimer atom", "note": "1s of F, bonded to Ge of the surface; its sort is unchecked against measurements", "r²SCAN": 688.87, "HSE06": 688.77, "PBEsol": 688.87}, {"member": "Ge(100)-(2×1), with one H on each dimer atom", "note": "1s of F, bonded to Ge of the surface; the mean of 1 at 688.60 and 1 at 689.17 in r²SCAN; its sort is unchecked against measurements", "r²SCAN": 688.88, "HSE06": 688.79, "PBEsol": 688.87}], "agreement": {"margin": 0.1, "all methods": {"on_each_member's_sign": {"agree": 3, "disagree": 0}, "on_each_pair's_order": {"agree": 2, "disagree": 0, "too_close_to_tell": 1}}, "HSE06 against r²SCAN": {"on_each_member's_sign": {"agree": 3, "disagree": 0}, "on_each_pair's_order": {"agree": 2, "disagree": 0, "too_close_to_tell": 1}, "mean_difference": -0.1, "mean_absolute_difference_as_percent_of_the_mean_size": 0.0, "mean_absolute_difference_in_changes_between_members_as_percent_of_their_mean_size": 1.4}, "PBEsol against r²SCAN": {"on_each_member's_sign": {"agree": 3, "disagree": 0}, "on_each_pair's_order": {"agree": 2, "disagree": 0, "too_close_to_tell": 1}, "mean_difference": -0.0267, "mean_absolute_difference_as_percent_of_the_mean_size": 0.0, "mean_absolute_difference_in_changes_between_members_as_percent_of_their_mean_size": 5.0}}}, {"quantity": "shift from free XeF2's F bonded to Xe, in eV", "methods_and_checks": ["Plane-wave PAW DFT in VASP 6.6.1, as the difference of total energies with and without a core hole, corrected on a surface for the hole's periodic images. Each functional takes the same structure, which r²SCAN+rVV10 in our DFT code relaxed, mostly from a learned potential's proposal. Each element's binding energies are tied to one measured line, so the functionals' agreement on their size shows little, and it's their changes between members that test them. The runs have a frozen core, and on our test molecules r²SCAN's 2p shifts of Al, Si, P and S were on average 6 to 7% larger than all-electron PySCF's, by up to 0.6 eV, and some metals' were off by as large a share or more. A small shift whose initial- and final-state parts nearly cancel can be off by a larger one. A member with unlike atoms of an element gives the sort that its note names. Unless the quantity names an element, that atom can be of another element from one member to the next, as the one that binds comes first. Outside metals each face has its own zero, its vacuum level, so a change of binding energy between faces includes that of their potentials, and spectra wouldn't show it as it stands. Members can differ in their site and coverage, and their own records have the known errors."], "members": [{"member": "Si(100)-(2×1), with one H on each dimer atom", "note": "1s of F, bonded to Si of the surface; counted from free XeF2's F bonded to Xe; its sort is unchecked against measurements", "r²SCAN": -1.08, "HSE06": -1.06, "PBEsol": -1.26}, {"member": "Si₀.₅Ge₀.₅(100)-(2×1), with one H on each dimer atom", "note": "1s of F, bonded to Ge of the surface; counted from free XeF2's F bonded to Xe; its sort is unchecked against measurements", "r²SCAN": -2.47, "HSE06": -2.45, "PBEsol": -2.6}, {"member": "Ge(100)-(2×1), with one H on each dimer atom", "note": "1s of F, bonded to Ge of the surface; the mean of 1 at -2.75 and 1 at -2.17 in r²SCAN; counted from free XeF2's F bonded to Xe; its sort is unchecked against measurements", "r²SCAN": -2.46, "HSE06": -2.43, "PBEsol": -2.59}], "agreement": {"margin": 0.1, "all methods": {"on_each_member's_sign": {"agree": 3, "disagree": 0}, "on_each_pair's_order": {"agree": 2, "disagree": 0, "too_close_to_tell": 1}}, "HSE06 against r²SCAN": {"on_each_member's_sign": {"agree": 3, "disagree": 0}, "on_each_pair's_order": {"agree": 2, "disagree": 0, "too_close_to_tell": 1}, "mean_difference": 0.0233, "mean_absolute_difference_as_percent_of_the_mean_size": 1.2, "mean_absolute_difference_in_changes_between_members_as_percent_of_their_mean_size": 0.7}, "PBEsol against r²SCAN": {"on_each_member's_sign": {"agree": 3, "disagree": 0}, "on_each_pair's_order": {"agree": 2, "disagree": 0, "too_close_to_tell": 1}, "mean_difference": -0.147, "mean_absolute_difference_as_percent_of_the_mean_size": 7.3, "mean_absolute_difference_in_changes_between_members_as_percent_of_their_mean_size": 3.6}}}, {"quantity": "Xe 3d5/2 binding energy from the clean face's vacuum level, in eV", "methods_and_checks": ["Plane-wave PAW DFT in VASP 6.6.1, as the difference of total energies with and without a core hole, corrected on a surface for the hole's periodic images. Each functional takes the same structure, which r²SCAN+rVV10 in our DFT code relaxed, mostly from a learned potential's proposal. Each element's binding energies are tied to one measured line, so the functionals' agreement on their size shows little, and it's their changes between members that test them. The runs have a frozen core, and on our test molecules r²SCAN's 2p shifts of Al, Si, P and S were on average 6 to 7% larger than all-electron PySCF's, by up to 0.6 eV, and some metals' were off by as large a share or more. A small shift whose initial- and final-state parts nearly cancel can be off by a larger one. A member with unlike atoms of an element gives the sort that its note names. Unless the quantity names an element, that atom can be of another element from one member to the next, as the one that binds comes first. Outside metals each face has its own zero, its vacuum level, so a change of binding energy between faces includes that of their potentials, and spectra wouldn't show it as it stands. Members can differ in their site and coverage, and their own records have the known errors."], "members": [{"member": "Si(100)-(2×1), with one H on each dimer atom", "note": "3d5/2 of Xe (which has no bond to the surface); its sort is unchecked against measurements", "r²SCAN": 675.15, "HSE06": 675.13, "PBEsol": 675.11}, {"member": "Si₀.₅Ge₀.₅(100)-(2×1), with one H on each dimer atom", "note": "3d5/2 of Xe (which has no bond to the surface); its sort is unchecked against measurements", "r²SCAN": 675.06, "HSE06": 675.04, "PBEsol": 675.03}, {"member": "Ge(100)-(2×1), with one H on each dimer atom", "note": "3d5/2 of Xe (which has no bond to the surface); its sort is unchecked against measurements", "r²SCAN": 675.04, "HSE06": 675.02, "PBEsol": 675.0}], "agreement": {"margin": 0.1, "all methods": {"on_each_member's_sign": {"agree": 3, "disagree": 0}, "on_each_pair's_order": {"agree": 1, "disagree": 0, "too_close_to_tell": 2}}, "HSE06 against r²SCAN": {"on_each_member's_sign": {"agree": 3, "disagree": 0}, "on_each_pair's_order": {"agree": 1, "disagree": 0, "too_close_to_tell": 2}, "mean_difference": -0.02, "mean_absolute_difference_as_percent_of_the_mean_size": 0.0, "mean_absolute_difference_in_changes_between_members_as_percent_of_their_mean_size": null}, "PBEsol against r²SCAN": {"on_each_member's_sign": {"agree": 3, "disagree": 0}, "on_each_pair's_order": {"agree": 1, "disagree": 0, "too_close_to_tell": 2}, "mean_difference": -0.0367, "mean_absolute_difference_as_percent_of_the_mean_size": 0.0, "mean_absolute_difference_in_changes_between_members_as_percent_of_their_mean_size": null}}}, {"quantity": "shift from free XeF2's Xe bonded to 2 F, in eV", "methods_and_checks": ["Plane-wave PAW DFT in VASP 6.6.1, as the difference of total energies with and without a core hole, corrected on a surface for the hole's periodic images. Each functional takes the same structure, which r²SCAN+rVV10 in our DFT code relaxed, mostly from a learned potential's proposal. Each element's binding energies are tied to one measured line, so the functionals' agreement on their size shows little, and it's their changes between members that test them. The runs have a frozen core, and on our test molecules r²SCAN's 2p shifts of Al, Si, P and S were on average 6 to 7% larger than all-electron PySCF's, by up to 0.6 eV, and some metals' were off by as large a share or more. A small shift whose initial- and final-state parts nearly cancel can be off by a larger one. A member with unlike atoms of an element gives the sort that its note names. Unless the quantity names an element, that atom can be of another element from one member to the next, as the one that binds comes first. Outside metals each face has its own zero, its vacuum level, so a change of binding energy between faces includes that of their potentials, and spectra wouldn't show it as it stands. Members can differ in their site and coverage, and their own records have the known errors."], "members": [{"member": "Si(100)-(2×1), with one H on each dimer atom", "note": "3d5/2 of Xe (which has no bond to the surface); counted from free XeF2's Xe bonded to 2 F; its sort is unchecked against measurements", "r²SCAN": -4.47, "HSE06": -4.7, "PBEsol": -4.37}, {"member": "Si₀.₅Ge₀.₅(100)-(2×1), with one H on each dimer atom", "note": "3d5/2 of Xe (which has no bond to the surface); counted from free XeF2's Xe bonded to 2 F; its sort is unchecked against measurements", "r²SCAN": -4.56, "HSE06": -4.79, "PBEsol": -4.45}, {"member": "Ge(100)-(2×1), with one H on each dimer atom", "note": "3d5/2 of Xe (which has no bond to the surface); counted from free XeF2's Xe bonded to 2 F; its sort is unchecked against measurements", "r²SCAN": -4.57, "HSE06": -4.81, "PBEsol": -4.48}], "agreement": {"margin": 0.1, "all methods": {"on_each_member's_sign": {"agree": 3, "disagree": 0}, "on_each_pair's_order": {"agree": 0, "disagree": 0, "too_close_to_tell": 3}}, "HSE06 against r²SCAN": {"on_each_member's_sign": {"agree": 3, "disagree": 0}, "on_each_pair's_order": {"agree": 0, "disagree": 0, "too_close_to_tell": 3}, "mean_difference": -0.233, "mean_absolute_difference_as_percent_of_the_mean_size": 5.1, "mean_absolute_difference_in_changes_between_members_as_percent_of_their_mean_size": null}, "PBEsol against r²SCAN": {"on_each_member's_sign": {"agree": 3, "disagree": 0}, "on_each_pair's_order": {"agree": 0, "disagree": 0, "too_close_to_tell": 3}, "mean_difference": 0.1, "mean_absolute_difference_as_percent_of_the_mean_size": 2.2, "mean_absolute_difference_in_changes_between_members_as_percent_of_their_mean_size": null}}}, {"quantity": "shift from the substrate's own line, of a surface atom that the species has changed, in eV", "methods_and_checks": ["Plane-wave PAW DFT in VASP 6.6.1, as the difference of total energies with and without a core hole, corrected on a surface for the hole's periodic images. Each functional takes the same structure, which r²SCAN+rVV10 in our DFT code relaxed, mostly from a learned potential's proposal. Each element's binding energies are tied to one measured line, so the functionals' agreement on their size shows little, and it's their changes between members that test them. The runs have a frozen core, and on our test molecules r²SCAN's 2p shifts of Al, Si, P and S were on average 6 to 7% larger than all-electron PySCF's, by up to 0.6 eV, and some metals' were off by as large a share or more. A small shift whose initial- and final-state parts nearly cancel can be off by a larger one. A member with unlike atoms of an element gives the sort that its note names. Unless the quantity names an element, that atom can be of another element from one member to the next, as the one that binds comes first. Outside metals each face has its own zero, its vacuum level, so a change of binding energy between faces includes that of their potentials, and spectra wouldn't show it as it stands. Members can differ in their site and coverage, and their own records have the known errors."], "members": [{"member": "Si(100)-(2×1), with one H on each dimer atom", "note": "2p3/2 of surface Si bonded to H and 2 Si, and to F of the species; its sort is unchecked against measurements", "r²SCAN": 1.38, "HSE06": 1.36, "PBEsol": 1.2}, {"member": "Si₀.₅Ge₀.₅(100)-(2×1), with one H on each dimer atom", "note": "3d5/2 of surface Ge bonded to H and 2 Si, and to F of the species; its sort is unchecked against measurements", "r²SCAN": 1.04, "HSE06": 1.06, "PBEsol": 0.94}, {"member": "Ge(100)-(2×1), with one H on each dimer atom", "note": "3d5/2 of surface Ge bonded to H and 2 Ge, and to F of the species; its sort is unchecked against measurements", "r²SCAN": 0.87, "HSE06": 0.89, "PBEsol": 0.78}], "agreement": {"margin": 0.1, "all methods": {"on_each_member's_sign": {"agree": 3, "disagree": 0}, "on_each_pair's_order": {"agree": 3, "disagree": 0}}, "HSE06 against r²SCAN": {"on_each_member's_sign": {"agree": 3, "disagree": 0}, "on_each_pair's_order": {"agree": 3, "disagree": 0}, "mean_difference": 0.00667, "mean_absolute_difference_as_percent_of_the_mean_size": 1.8, "mean_absolute_difference_in_changes_between_members_as_percent_of_their_mean_size": 7.8}, "PBEsol against r²SCAN": {"on_each_member's_sign": {"agree": 3, "disagree": 0}, "on_each_pair's_order": {"agree": 3, "disagree": 0}, "mean_difference": -0.123, "mean_absolute_difference_as_percent_of_the_mean_size": 11.2, "mean_absolute_difference_in_changes_between_members_as_percent_of_their_mean_size": 17.6}}}]}